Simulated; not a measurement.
{"material": "amorphous In₉₂Si₈ oxide", "nominal_atomic_percent": {"In": 36.22, "O": 60.63, "Si": 3.15}, "how_its_cells_were_made": "The learned potential PET-MAD-S 1.6 cooled 6 melts of about 100 atoms (starting temperature 3300 to 3600 K) at 73 to 79 K/ps, with its pressure corrected to DFT's, to 45% of their starting temperature, and then to 300 K in a few ps. VASP, in r²SCAN+rVV10 without spin, then relaxed each glass's atoms and volume at 0 K. Springs kept the hot anions from pairing. So fast a quench leaves more disorder than a real glass has, and the composition may really crystallise or unmix.", "cell": "Number 4 of 6. One cell's values scatter about the glass's.", "atoms_in_the_cell": {"In": 36, "O": 60, "Si": 3}, "structure": {"method": "A learned potential's quench, last relaxed in r²SCAN+rVV10 by our DFT code.", "cubic_cell_side_angstrom": 10.876, "positions_angstrom": {"In": [[6.73, 2.4, 9.37], [4.82, 5.46, 3.97], [10.68, 7.52, 4.38], [1.97, 2.34, 9.66], [5.14, 9.83, 3.28], [7.46, 3.56, 6.29], [7.29, 5.76, 9.29], [1.28, 6.47, 9.56], [2.51, 7.68, 1.98], [1.9, 3.98, 5.1], [4.24, 4.62, 10.56], [5.87, 7.18, 1.43], [9.49, 0.27, 9.78], [0.57, 9.27, 7.17], [7.7, 6.85, 3.93], [7.08, 9.05, 10.34], [8.38, 0.07, 4.77], [9.13, 9.67, 2.11], [4.95, 2.21, 3.94], [2.59, 7.07, 5.89], [6.78, 1.06, 1.39], [2.28, 4.68, 2.15], [10.01, 6.76, 1.1], [4.0, 7.88, 8.91], [9.71, 3.64, 9.72], [8.39, 8.83, 7.03], [4.42, 3.67, 7.12], [10.16, 5.44, 6.91], [5.36, 0.01, 6.94], [1.34, 10.33, 3.75], [7.6, 4.05, 1.4], [9.81, 4.08, 4.06], [4.33, 10.4, 10.61], [10.32, 1.61, 6.69], [1.07, 9.59, 10.67], [10.72, 1.82, 1.89]], "O": [[8.39, 4.42, 8.08], [3.58, 3.79, 3.55], [10.61, 10.83, 0.74], [9.78, 10.44, 6.41], [8.19, 2.45, 10.86], [6.08, 2.12, 7.46], [9.16, 3.05, 2.42], [5.69, 5.25, 7.76], [6.33, 2.74, 2.44], [6.04, 7.16, 10.21], [1.27, 6.08, 0.99], [5.55, 9.35, 1.05], [3.37, 0.17, 7.45], [10.8, 7.84, 10.33], [6.21, 6.29, 5.33], [0.24, 4.91, 8.71], [8.19, 7.95, 1.24], [0.34, 2.72, 10.84], [6.98, 10.0, 6.09], [3.19, 2.39, 5.92], [8.61, 5.16, 5.39], [2.92, 6.51, 3.73], [1.79, 1.25, 2.52], [5.26, 9.59, 8.91], [10.05, 7.59, 6.82], [5.67, 3.68, 5.26], [8.82, 5.3, 10.86], [0.77, 5.94, 5.4], [6.67, 5.54, 2.59], [0.48, 10.44, 8.89], [3.28, 6.02, 9.42], [5.63, 1.12, 10.51], [1.33, 0.55, 5.62], [5.74, 7.85, 3.39], [4.86, 0.35, 4.84], [1.99, 7.83, 7.92], [10.86, 3.51, 5.94], [2.61, 0.68, 0.07], [6.25, 4.24, 10.43], [2.93, 8.67, 10.78], [8.84, 8.59, 4.27], [0.39, 8.47, 2.46], [10.16, 0.2, 3.4], [8.44, 9.55, 8.93], [3.02, 3.07, 0.88], [8.62, 2.07, 5.4], [9.28, 1.88, 8.5], [3.35, 5.14, 6.07], [9.63, 6.09, 3.09], [3.73, 3.21, 9.06], [0.84, 3.7, 3.26], [8.08, 10.63, 0.45], [1.37, 1.9, 7.75], [7.22, 10.66, 3.05], [1.36, 8.73, 5.25], [4.07, 5.92, 1.39], [3.07, 9.47, 2.88], [4.56, 7.61, 6.87], [4.37, 0.96, 2.1], [7.15, 7.24, 7.64]], "Si": [[5.87, 6.62, 6.85], [3.0, 1.52, 1.48], [2.39, 1.18, 6.67]]}}, "density": {"method": "The volume that VASP's r²SCAN+rVV10 gave after the learned potential's quench.", "known_error": "It was 4% from the measured density (root mean square) in 45 oxide glasses and dense films.", "g_per_cm3": 6.68}, "thermal_conductivity": {"method": "Calculated by the harmonic theory of Allen and Feldman, in r²SCAN+rVV10 without spin, by our plane-wave PAW DFT code. That relaxed the cell's atoms again at its volume, to 0.003 eV/Å, and found its force constants by perturbation theory, at 500 eV and Γ. They were interpolated to 4×4×4 wavevectors, with the long-ranged forces of the Born charges. A mode's diffusivity sums its couplings to the others by the heat flux, and we gave that sum's delta function a Gaussian's standard deviation of 1 meV, which is four spacings of the lower half of the modes. The modes have Bose–Einstein statistics, and the structure is frozen at every temperature. Anharmonicity, the long free paths of sound waves, any electrons' heat and a film's interfaces are left out.", "known_error": "It usually reads low, and it failed its check on films. For about 55 bulk oxide glasses at room temperature, it gave a median 0.8 of the measured value, and 0.65 to 1.1 for eight in ten. About a quarter of those were measured as diffusivities, which we multiplied by our own heat capacities. For 19 oxide and nitride films the median was 0.8 too, but that range was 0.5 to 1.6, and it predicted the changes between one laboratory's films no better than assuming none. In–Zn and In–Ga–Zn oxides read 0.45 to 0.75, and no oxide of Hf or Zr could be checked. Other temperatures are nearly unchecked, and the cold values can be much lower still, as Si₃N₄'s was at 100 K.", "at_300_k_w_per_m_k": 0.761, "along_x_y_and_z_at_300_k_w_per_m_k": [0.775, 0.75, 0.759], "by_temperature_w_per_m_k": {"100 K": 0.431, "150 K": 0.565, "200 K": 0.657, "250 K": 0.719, "300 K": 0.761, "400 K": 0.812, "500 K": 0.839, "600 K": 0.855}}, "dielectric_response": {"method": "Perturbation theory in r²SCAN+rVV10 by our DFT code, on a shifted 2×2×2 mesh, with the ions' part from the harmonic modes at Γ. One soft mode can dominate that part in a cell.", "known_error": "These weren't themselves checked against measurements. In 356 oxide cells both constants were a median 2% above those of a method in VASP, whose static constant erred by about 25% against measured oxides. That one was 1.6 to 1.8 times too high for five of nine films with much La or Zr, and only 0.4 to 0.6 of the four highest measured constants, those of Nb₂O₅, SrTa₂O₆, LaLuO₃ and a bismuth borate.", "electronic_dielectric_constant": 4.37, "static_dielectric_constant": 17.8, "mean_born_charges_e": {"In": 3.28, "O": -2.13, "Si": 3.29}}, "run_times": ["r²SCAN+rVV10 relaxation, perturbation theory with a field and Allen–Feldman sums in our DFT code (99 atoms): 682 s on 16 vCPUs (AMD EPYC)."]}